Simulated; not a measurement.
{"formula": "KCu3Te2", "space_group": "C2/m", "property": "Seebeck coefficient against doping and temperature", "of": {"carriers": "holes"}, "method": {"name": "Boltzmann equation at a constant relaxation time, on HSE06's bands with spin–orbit coupling, as our own script fitted them to its levels and r²SCAN's", "program": "The DFT code and BoltzTraP2 26.3.1", "known_error": "In our tests on 16 doped crystals with gaps under 1 eV in r²SCAN, it missed 66 measured coefficients by 20 μV/K in the median, and nine in ten by under 70."}, "notes": ["BoltzTraP2 interpolated the bands from 434 k-points that symmetry leaves distinct, and misses further points near the edges by about 1 meV.", "Each mass is that of one parabolic band with as many holes and the same conductivity or Seebeck coefficient.", "While one sign of carrier conducts, the coefficient depends on how the relaxation time changes with energy, and not on its length. The second set of values has scattering in proportion to the density of states, which in doped crystals missed measurements by more, nearly always falling short, and sometimes had the wrong sign.", "The highest power factor is sought among the dopings of 10¹⁷ to 10²¹ per cm³ that give the coefficient the carriers' own sign, and leave the Fermi level within 0.5 eV of the gap.", "Doping only moves the Fermi level in the static crystal's bands, which is crude at 10²¹ per cm³. Phonon drag and polarons are left out, and whether the crystal can be so doped or so heated isn't calculated.", "The remaining notes are on the crystal's structure and ground state.", "r²SCAN puts Cu's and Ag's filled d levels too high, so such a compound's gap is typically 0.6 to 1.1 eV too narrow, and can close."], "caution": "Some of these results are doubtful; see the notes after them.", "structure": {"cell": {"a": 16.455, "b": 4.233, "c": 8.694, "beta": 111.02}, "sites": [["K", "4i", 0.1312, 0, 0.0438], ["Cu", "4i", 0.0863, 0, 0.4147], ["Cu", "4i", 0.3004, 0, 0.5227], ["Cu", "4i", 0.4173, 0, 0.4094], ["Te", "4i", 0.2034, 0, 0.6993], ["Te", "4i", 0.4782, 0, 0.7513]], "relaxed_in": "r²SCAN", "starting_structure": "a measured one from the Crystallography Open Database"}, "values": {"net_doping_per_cm3": [1e+18, 1e+19, 1e+20, 1e+21], "seebeck_coefficient_microvolt_per_K": {"300 K": [512, 316, 132, 21], "600 K": [587, 389, 194, 43], "900 K": [626, 429, 233, 67]}, "seebeck_coefficient_with_scattering_by_density_of_states_microvolt_per_K": {"300 K": [464, 273, 112, -22], "600 K": [557, 360, 171, -6], "900 K": [592, 398, 203, 16]}, "seebeck_coefficient_by_axis_microvolt_per_K": {"best conducting": {"300 K": [513, 317, 134, 22], "600 K": [588, 391, 196, 44], "900 K": [629, 431, 235, 67]}, "second": {"300 K": [504, 307, 120, 8], "600 K": [567, 369, 172, 30], "900 K": [599, 406, 210, 78]}, "third": {"300 K": [498, 303, 129, 53], "600 K": [585, 388, 198, 66], "900 K": [612, 435, 241, 85]}}, "conductivity_over_relaxation_time_1e18_per_ohm_m_s": {"300 K": [0.069, 0.68, 6.4, 44], "600 K": [0.062, 0.62, 6.0, 42], "900 K": [0.057, 0.57, 5.5, 40]}, "conductivity_over_relaxation_time_by_axis_1e18_per_ohm_m_s": {"best conducting": {"300 K": [0.18, 1.8, 17, 120], "600 K": [0.17, 1.7, 16, 120], "900 K": [0.16, 1.6, 15, 110]}, "second": {"300 K": [0.021, 0.2, 1.8, 6.2], "600 K": [0.017, 0.17, 1.5, 6.5], "900 K": [0.014, 0.14, 1.3, 6.8]}, "third": {"300 K": [0.0018, 0.018, 0.15, 1.1], "600 K": [0.0016, 0.016, 0.15, 1.2], "900 K": [0.0015, 0.014, 0.14, 1.1]}}, "undoped_seebeck_coefficient_microvolt_per_K": {"900 K": -127}, "undoped_seebeck_coefficient_with_scattering_by_density_of_states_microvolt_per_K": {"900 K": -540}, "undoped_seebeck_coefficient_by_axis_microvolt_per_K": {"best conducting": {"900 K": 260}, "second": {"900 K": -726}, "third": {"900 K": -803}}, "undoped_conductivity_over_relaxation_time_1e18_per_ohm_m_s": {"900 K": 0.0027}, "undoped_conductivity_over_relaxation_time_by_axis_1e18_per_ohm_m_s": {"best conducting": {"900 K": 0.005}, "second": {"900 K": 0.0022}, "third": {"900 K": 0.00086}}, "undoped_carriers_of_each_sign_per_cm3": {"900 K": 2e+16}, "fermi_level_below_the_valence_band_top_eV": {"300 K": [-0.09, -0.03, 0.05, 0.33], "600 K": [-0.23, -0.11, 0.02, 0.32], "900 K": [-0.4, -0.22, -0.02, 0.3]}, "conductivity_mass_in_electron_masses": {"300 K": [0.41, 0.41, 0.44, 0.64], "600 K": [0.45, 0.45, 0.47, 0.67], "900 K": [0.5, 0.5, 0.51, 0.71]}, "seebeck_mass_in_electron_masses": {"300 K": [1.2, 1.2, 1.1, 0.7], "600 K": [1.0, 1.0, 0.99, 0.72], "900 K": [0.94, 0.94, 0.91, 0.77]}, "highest_power_factor_over_relaxation_time_1e10_W_per_m_K2_s": {"300 K": 12, "600 K": 23, "900 K": 33}, "doping_at_that_power_factor_per_cm3": {"300 K": 7e+19, "600 K": 1e+20, "900 K": 2e+20}, "seebeck_coefficient_at_that_power_factor_microvolt_per_K": {"300 K": 158, "600 K": 166, "900 K": 173}, "gap_of_these_bands_eV": 1.28}, "ground_state": {"method": "r²SCAN", "program": "dft", "energy_above_hull_meV_per_atom": 20, "magnetic_order": "none"}, "notes_on_the_results": {"notes": ["The bands are r²SCAN's, corrected by a fit to HSE06's own levels at 37 k-points. Near the edges the fit misses a point that is left out of it by about 6 meV, on average.", "The bands have a gap of 1.28 eV, against a gap of 0.82 eV in r²SCAN with spin–orbit coupling.", "Within 0.3 eV of their top, the valence bands have maxima at Γ (one valley) and at the zone-boundary point k = (1, 0, −0.5) (one valley, 0.29 eV lower). Here k is in the reciprocal axes of the conventional cell. Valleys with a barrier of under 15 meV between them count as one.", "The undoped values hang on the gap, and the coefficient above all on the assumption that electrons and holes have the same relaxation time. At 900 K they hold only for a perfect crystal, since a real one's defects can outnumber so few carriers. At 300 and 600 K the gap is too wide for the sums to give them.", "The values without an axis are for grains of all orientations side by side. In so low a symmetry the axes are the conductivity's principal ones, which are found anew at each doping and temperature. It can conduct under 5% as well along the third as it does at best, so the coefficient there is of little use, and a few carriers of the other sign can set it."]}, "run_times": {"this_property": ["r²SCAN+SOC single point with band energies, 11 runs (12 atoms, 80 k-points): from 14 s (bands at 14 k-points) to 57 s (bands at 48 k-points) on 16 vCPUs, summing to 6.4 min.", "Gaussian-process model of a hybrid's correction to the bands, 3 runs: 1 s each on 4 vCPUs (Intel Xeon), summing to 3 s.", "HSE06+SOC single point with band energies, 4 runs (12 atoms, 16 k-points, light settings): from 54 s to 1.7 min (both of those: bands at 9 k-points) on 32 vCPUs, summing to 5.2 min.", "BoltzTraP2, band interpolation and Boltzmann transport (12 atoms, 8 bands, 434 irreducible k-points): 15 s on 4 vCPUs (Intel Xeon).", "BoltzTraP2, band interpolation and search for valleys (12 atoms, 8 bands, 434 irreducible k-points): 12 s on 4 vCPUs (Intel Xeon).", "Together these used 4.5 vCPU-hours."]}}